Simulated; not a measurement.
{"series": "Y on Ga's site in different crystals", "what_changes": "the host, in order of its band gap", "about": "These values are gathered from the members' own records, and the series may have further members that aren't given here. A pair of members is compared in the methods that have both. The methods disagree on it if two put it in opposite orders, each by more than any stated margin, and it's otherwise too close to tell if one is within that margin. Signs are counted likewise. A percentage is null where the mean size is within the margin. Agreement between methods doesn't show that they're right.", "quantities": [{"quantity": "the donor level, at which it stops being positive, in eV below the conduction-band bottom", "methods_and_checks": ["Each member is one guest atom in a supercell at one k-point, corrected for the cell's size, and usually by a larger cell in r²SCAN, which in narrow gaps has four. With VASP its structures were searched for in PBEsol and relaxed in r²SCAN, with rVV10 where that is named. The hybrids HSE06 and DD-RSH-CAM, in our DFT code, start mainly from those and from each other's, and r²SCAN's levels are set against HSE06's band edges, so the three aren't independent. Spin–orbit coupling is left out. Where an element has several sites, members may be on different ones. A value that isn't settled is left out, and the members' own records have further doubts. On 104 measured levels r²SCAN was 14% of the gap off on average, which passed our mark. It missed on 3d metals on a site and in Ge. On 105 measured levels HSE06 was 13% of the gap off on average, which passed our mark. It missed on 3d metals on a site, on interstitials and in Ge. On 98 measured levels DD-RSH-CAM was 16% of the gap off on average, which passed our mark. It missed on 3d metals on a site, on interstitials, in Ge, on single acceptors, on interstitial hydrogen and on 3d metals. The tests of the method as it's run here weren't blind: the calculation, and our rules for which values count, were refined after results on those cases had been seen, though nothing was fitted to them. In earlier blind tests against measurement, all three passed our mark on hydrogen and missed it on single donors, and r²SCAN passed it on 3d metals and missed it on single acceptors. A level in the gap is never negative, so the tally of signs says nothing here."], "members": [{"member": "GaSb (F-43m)", "note": "None was found in each method."}, {"member": "GaAlSb2 (P-4m2)", "note": "None was found in each method."}, {"member": "GaAs (F-43m)", "note": "None was found in r²SCAN and HSE06. None is counted, though there may be one, in DD-RSH-CAM."}, {"member": "Ga7AlAs8 (F-43m)", "note": "None was found in each method."}, {"member": "Ga3AlAs4 (P-43m)", "note": "None was found in each method."}, {"member": "GaAlAs2 (P-4m2)", "note": "None was found in each method."}, {"member": "ZnInGaO4 (R3m)", "note": "None was found in r²SCAN. None is counted, though there may be one, in HSE06. It isn't settled in DD-RSH-CAM."}, {"member": "Ga3AlP4 (P-43m)", "note": "None was found in each method."}, {"member": "GaAl3P4 (P-43m)", "note": "None was found in each method."}, {"member": "GaN (P6_3mc)", "note": "None was found in each method."}, {"member": "Ga2O3 (C2/m)", "note": "None was found in r²SCAN. It isn't settled in HSE06 and DD-RSH-CAM."}, {"member": "Ga2O3 (R-3c)", "note": "It rests on a trapped carrier's orbital in r²SCAN. It isn't settled in HSE06.", "r²SCAN": 3.81, "DD-RSH-CAM": 4.45}, {"member": "GaAl7N8 (Cm)", "note": "It rests on a trapped carrier's orbital in r²SCAN. It isn't settled in HSE06.", "r²SCAN": 4.77, "DD-RSH-CAM": 5.27}], "agreement": {"margin": 0.05, "DD-RSH-CAM against r²SCAN": {"on_each_member's_sign": {"agree": 2, "disagree": 0}, "on_each_pair's_order": {"agree": 1, "disagree": 0}, "mean_difference": 0.57, "mean_absolute_difference_as_percent_of_the_mean_size": 13.3, "mean_absolute_difference_in_changes_between_members_as_percent_of_their_mean_size": 14.6}}}, {"quantity": "formation energy from the elements at 0 K, with the Fermi level in mid-gap, in eV", "methods_and_checks": ["The guest comes from its element at 0 K, and any atom that it replaces returns to its own, so no compound limits their chemical potentials. The Fermi level is in the middle of HSE06's gap, and each method has its own lowest charge there. The elements have r²SCAN's structures and magnetic orders in each method, but for weak moments and moves worth under 0.05 eV, and any change that r²SCAN found in a larger supercell is added in each. Unless it's noted otherwise, the r²SCAN and rev-vdW-DF2 values are VASP's, shifted by our DFT code's difference from it on single points in r²SCAN. The HSE06 value comes from the same code and supercells as its levels, with no dispersion forces. The rev-vdW-DF2 value comes from single points in VASP on r²SCAN's structures and spins, at each charge within 0.5 eV of the lowest in r²SCAN. HSE06's and rev-vdW-DF2's formation energies haven't been checked against measurements."], "members": [{"member": "GaSb (F-43m)", "note": "HSE06's value rests on elemental Y, and a hybrid is poorly suited to a metal with partly filled d bands.", "r²SCAN+rVV10": -0.04, "HSE06": 0.14, "rev-vdW-DF2": -0.14}, {"member": "GaAlSb2 (P-4m2)", "note": "HSE06's value rests on elemental Y, and a hybrid is poorly suited to a metal with partly filled d bands.", "r²SCAN+rVV10": -0.25, "HSE06": -0.15, "rev-vdW-DF2": 0.07}, {"member": "GaAs (F-43m)", "note": "HSE06's value rests on elemental Y, and a hybrid is poorly suited to a metal with partly filled d bands.", "r²SCAN": -0.34, "HSE06": -0.23, "rev-vdW-DF2": -0.05}, {"member": "Ga7AlAs8 (F-43m)", "note": "HSE06's value rests on elemental Y, and a hybrid is poorly suited to a metal with partly filled d bands.", "r²SCAN": -0.41, "HSE06": -0.3, "rev-vdW-DF2": -0.1}, {"member": "Ga3AlAs4 (P-43m)", "note": "HSE06's value rests on elemental Y, and a hybrid is poorly suited to a metal with partly filled d bands.", "r²SCAN": -0.48, "HSE06": -0.39, "rev-vdW-DF2": -0.15}, {"member": "GaAlAs2 (P-4m2)", "note": "HSE06's value rests on elemental Y, and a hybrid is poorly suited to a metal with partly filled d bands.", "r²SCAN": -0.6, "HSE06": -0.5, "rev-vdW-DF2": -0.28}, {"member": "ZnInGaO4 (R3m)", "note": "HSE06's value rests on elemental Y, and a hybrid is poorly suited to a metal with partly filled d bands.", "r²SCAN": -3.19, "HSE06": -3.19, "rev-vdW-DF2": -3.02}, {"member": "Ga3AlP4 (P-43m)", "note": "HSE06's value rests on elemental Y, and a hybrid is poorly suited to a metal with partly filled d bands.", "r²SCAN": -0.24, "HSE06": -0.2, "rev-vdW-DF2": -0.02}, {"member": "GaAl3P4 (P-43m)", "note": "HSE06's value rests on elemental Y, and a hybrid is poorly suited to a metal with partly filled d bands.", "r²SCAN": -0.48, "HSE06": -0.45, "rev-vdW-DF2": -0.25}, {"member": "GaN (P6_3mc)", "note": "HSE06's value rests on elemental Y, and a hybrid is poorly suited to a metal with partly filled d bands.", "r²SCAN": -0.93, "HSE06": -0.88, "rev-vdW-DF2": -0.85}, {"member": "Ga2O3 (C2/m)", "note": "HSE06's value rests on elemental Y, and a hybrid is poorly suited to a metal with partly filled d bands.", "r²SCAN": -3.5, "HSE06": -3.52, "rev-vdW-DF2": -3.35}, {"member": "Ga2O3 (R-3c)", "note": "HSE06's value rests on elemental Y, and a hybrid is poorly suited to a metal with partly filled d bands.", "r²SCAN": -3.11, "HSE06": -3.18, "rev-vdW-DF2": -2.95}, {"member": "GaAl7N8 (Cm)", "r²SCAN": -0.36, "rev-vdW-DF2": -0.33}], "agreement": {"margin": 0.1, "all methods": {"on_each_member's_sign": {"agree": 8, "disagree": 1, "too_close_to_tell": 4}, "on_each_pair's_order": {"agree": 55, "disagree": 3, "too_close_to_tell": 18}}, "HSE06 against rev-vdW-DF2": {"on_each_member's_sign": {"agree": 7, "disagree": 1, "too_close_to_tell": 4}, "on_each_pair's_order": {"agree": 51, "disagree": 2, "too_close_to_tell": 13}, "mean_difference": -0.147, "mean_absolute_difference_as_percent_of_the_mean_size": 20.7, "mean_absolute_difference_in_changes_between_members_as_percent_of_their_mean_size": 9.2}, "r²SCAN against rev-vdW-DF2": {"on_each_member's_sign": {"agree": 8, "disagree": 0, "too_close_to_tell": 3}, "on_each_pair's_order": {"agree": 41, "disagree": 1, "too_close_to_tell": 13}, "mean_difference": -0.208, "mean_absolute_difference_as_percent_of_the_mean_size": 20.2, "mean_absolute_difference_in_changes_between_members_as_percent_of_their_mean_size": 8.5}, "r²SCAN+rVV10 against rev-vdW-DF2": {"on_each_member's_sign": {"agree": 0, "disagree": 0, "too_close_to_tell": 2}, "on_each_pair's_order": {"agree": 0, "disagree": 1}, "mean_difference": -0.11, "mean_absolute_difference_as_percent_of_the_mean_size": 200.0, "mean_absolute_difference_in_changes_between_members_as_percent_of_their_mean_size": 200.0}}}]}